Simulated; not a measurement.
{"formula": "Tl2HgPaBr6", "space_group": "P1", "property": "band gap", "method": {"name": "HSE06, without phonons or spin–orbit coupling", "program": "dft", "known_error": "We have no test on such magnets, and in our tests on four magnetic dioxides of actinides HSE06 missed the measured gap by 0.3 eV on average."}, "notes": ["The least direct gap is taken within one spin.", "Spin–orbit coupling, which is left out, splits a partly filled f shell, and may change this gap markedly.", "Coordinates of k are in the reciprocal axes of the conventional cell.", "The remaining notes are on the crystal's structure and ground state.", "Few compounds of Pa have been made, so a missing competing phase is likelier than usual.", "A partly filled 5f shell has several states in r²SCAN, and a calculation can end in one that is up to 0.1 eV per atom above the lowest, with another gap and another ranking of the magnetic orders.", "r²SCAN puts the filled 5f levels of protactinium too high and the empty ones too low, so the real gap may be much wider than r²SCAN's, as it was by 1.5 to 2 eV in our tests of three dioxides.", "r²SCAN+rVV10 can choose the wrong magnetic order, or give one to a crystal that really has none."], "caution": "The crystal's structure or ground state is in some doubt; see the notes after the results.", "values": {"band_gap_eV": 3.02, "gap_type": "indirect, but nearly direct", "valence_top_at": "Γ", "conduction_bottom_at": "zone-boundary point k = (0.5, 0.5, 0)", "least_direct_gap_eV": 3.03, "least_direct_gap_at": "zone-boundary point k = (0.5, 0.5, 0)", "band_gap_with_spin_orbit_eV": null}, "structure": {"cell": {"a": 6.675, "b": 9.403, "c": 7.57, "alpha": 68.76, "beta": 63.51, "gamma": 59.39}, "sites": [["Tl", "1a", 0, 0, 0], ["Tl", "1a", 0.6208, 0.2956, 0.6854], ["Hg", "1a", 0.4147, 0.2534, 0.1929], ["Pa", "1a", 1.0069, 0.7175, 0.6017], ["Br", "1a", 0.2805, 0.654, 0.8388], ["Br", "1a", 0.4494, 0.556, 0.3171], ["Br", "1a", 0.5893, -0.0818, 0.8754], ["Br", "1a", 0.7566, 0.7716, 0.3604], ["Br", "1a", 1.0066, 0.3971, 0.7929], ["Br", "1a", 1.0586, 0.0213, 0.3889]], "relaxed_in": "r²SCAN+rVV10", "starting_structure": "a calculated one from the Alexandria database"}, "ground_state": {"method": "r²SCAN+rVV10", "program": "dft", "energy_above_hull_meV_per_atom": 80, "band_gap_eV": 1.16, "band_gap_with_spin_orbit_eV": 0.9, "magnetic_order": "ferromagnetic", "kind_of_order_is_decided_in_this_method": false}, "notes_on_the_results": {"notes": ["Both edges belong to the majority spin.", "HSE06 with spin–orbit coupling isn't set up here for magnets. The change that the coupling makes in r²SCAN+rVV10 would leave a gap of 2.77 eV, but what it does to this partly filled shell there needn't hold in HSE06.", "The remaining notes are on the crystal's structure and ground state.", "The crystal's relaxation moved far from the starting structure.", "The ground state's moments on protactinium are the spins alone, without the orbital moments that spin–orbit coupling brings. The real moments on protactinium, and their order, may be quite different, or they may vanish.", "The magnetic order is undecided, since the lowest states are too close to rank with confidence.", "The gap depends on the order: in r²SCAN+rVV10 and on the same k-points, another state, with opposed spins and no net moment, has a gap that is 0.05 eV wider."]}, "run_times": {"this_property": ["HSE06 single point with band energies, 2 runs (10 atoms, 3×3×3 k-mesh, bands at 7 k-points, spin-polarised): 6.8 to 7.3 min each on 16 vCPUs (Intel Xeon).", "PBEsol+U single point, 2 runs (10 atoms, 8 k-points, spin-polarised): 15 to 29 s each on 4 vCPUs (Intel Xeon).", "PBEsol+U search for the lowest filling of the orbitals (10 atoms, 8 k-points, spin-polarised, light settings): 21 s on 4 vCPUs (Intel Xeon).", "Together these used 3.9 vCPU-hours."]}}